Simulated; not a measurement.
{"title": "Si dissolved in Ag", "series": ["Guests in Ag, on the host's site", "Si in elemental metals, on the host's site"], "method": "Plane-wave PAW DFT in our DFT code, in a neutral periodic cell of the ideal crystal, of fixed size, at 0 K, with no zero-point energy or spin–orbit coupling. The learned potential PET-MAD-S 1.6 proposed starting structures, and gives none of the values. r²SCAN relaxed them with quicker settings: a 2×2×2 k-mesh, a smearing of 0.2 eV, coarser grids, larger cores for a host's late metals, and plane waves that fade out around 390 eV. r²SCAN's energies are single points at those structures, on a 6×6×6 mesh (interpolated from a coarser one) with that cutoff at 450 eV and a search for lower electronic and magnetic states, and are extrapolated from a smearing of 0.1 eV to none. PBEsol, RPBE and optB86b-vdW gave single points on the coarse mesh, with spin only where r²SCAN has moments and with those structures stretched to each one's own lattice, and take r²SCAN's correction for the mesh.", "definitions": "A solution energy is that of putting one guest atom in the crystal, and is positive where that costs energy. The guest comes from diamond-cubic Si. A removed host atom joins the host. A relaxation volume is by how much the defect would swell a free crystal, from the cell's pressure. The strain energy is roughly what that swelling would take off the solution energy, and hasn't been taken off. A route's highest saddle includes the making of any vacancy, and so is its activation energy in equilibrium, along its easiest direction. Routes and sites that aren't listed aren't compared, and may be lower.", "known_errors": "These solution energies haven't been checked against measurements. In metals, solutes' activation energies by vacancies were on average 6% off the measured ones, and their differences 74%. That misses our mark for the differences. In tests, a final mesh 1.6 times as dense moved 9 solution energies by 0.03 eV on average (0.9% of their size, and 0.06 eV at most). Cells of twice the size moved 15 solution energies by 0.05 eV on average (1.4% of their size, and 0.19 eV at most). VASP in our DFT code's place moved 9 solution energies by 0.01 eV on average (0.3% of their size, and 0.03 eV at most).", "host": {"name": "Ag", "structure": "face-centred cubic", "space_group": "Fm-3m (225)", "r²SCAN lattice constants, Å": [4.105, 4.105, 4.105], "r²SCAN bulk modulus, GPa": 104, "supercell": "108 sites, at least 12.31 Å from their images"}, "sites": {"on the Ag site": {"solution energy, eV": {"r²SCAN": 0.84, "PBEsol": 0.11, "RPBE": 0.9, "optB86b-vdW": 0.57}, "agreement": "r²SCAN, PBEsol, RPBE and optB86b-vdW put it from 0.11 to 0.90 eV, a spread of 94% of r²SCAN's value.", "in r²SCAN": {"guest's nearest atoms' distances, Å": {"Ag": [2.87, 2.87, 2.87, 2.87, 2.87, 2.87, 2.87, 2.87, 2.88, 2.88, 2.88, 2.88]}, "guest's Bader charge, e": 0.0, "guest's Bader volume, Å³": 17.2, "guest's moment, μB": 0.0, "relaxation volume, Å³": -2.8, "those distances in the perfect crystal, Å": {"Ag": [2.9, 2.9, 2.9, 2.9, 2.9, 2.9, 2.9, 2.9, 2.9, 2.9, 2.9, 2.9]}, "guest's distance from the site, Å": 0.0, "largest move of a host atom, Å": 0.03, "strain energy of the fixed cell, eV": 0.0, "atoms around the guest (x y z from it, Å)": "Ag 0.00 2.03 2.03; Ag 0.00 2.03 -2.03; Ag 0.00 -2.03 -2.03; Ag 2.03 -2.03 0.00; Ag -2.03 0.00 2.03; Ag 0.00 -2.03 2.03; Ag -2.03 -2.03 0.00; Ag -2.03 0.00 -2.03; Ag 2.03 0.00 -2.03; Ag 2.03 2.03 0.00; Ag 2.03 0.00 2.03; Ag -2.04 2.03 0.00"}}}, "compared": {"each route's highest saddle over the guest on its lowest site, eV": {"by vacancies": {"r²SCAN": 1.16, "PBEsol": 1.46, "RPBE": 0.92, "optB86b-vdW": 1.3}}}, "run_times": ["r²SCAN relaxation of the perfect supercell, in our DFT code (108 atoms): 87 s on 16 vCPUs (AMD EPYC).", "r²SCAN single points at the full cutoff, on the fine mesh with a search for lower electronic states, and on the coarse mesh, in our DFT code, 2 runs (108 atoms): 37 to 44 s each on one H100.", "single points in PBEsol, RPBE, optB86b-vdW, in our DFT code, 2 runs (108 atoms): 10 to 12 s each on one H100.", "relaxations of a reference crystal or molecule in each functional, in our DFT code, 4 runs (1 to 8 atoms): 6 to 16 s each on 8 vCPUs (AMD EPYC, Intel Xeon).", "a search for single sites' forms with the learned potential PET-MAD-S 1.6, which only proposes structures (108 atoms): 65 s on 4 vCPUs (Intel Xeon).", "r²SCAN relaxations of one site, in our DFT code (108 atoms): 240 s on 8 vCPUs (Intel Xeon Platinum 8488C)."]}